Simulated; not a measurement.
{"property": "core-level binding energies and their shifts (XPS)", "surface": "bare GaN(10-10)", "species": "H2S (hydrogen sulfide), after a reaction on the surface. It is split into SH (bonded to the surface's Ga) and H (bonded to the surface's N). Within the adsorbate 1 S–H bond opened.", "structure_from": "r²SCAN+rVV10 in our DFT code relaxed it, after a search with a learned potential. That search was for the whole adsorbate and met this product on the way, so other products may lie lower, and the barrier to it wasn't calculated. In that functional it lies at -2.77 eV from the clean slab and the free adsorbate.", "series": ["Core levels of the products of the adsorption of the hydrides of Si, P, S and Cl on bare GaN(10-10), changing the element", "Core levels of the products of the adsorption of H2S on the bare nonpolar faces of hexagonal semiconductors, changing the compound", "Core levels of the products of the adsorption of H2S on GaN(10-10), changing how the surface is ended"], "slab": "The slab was cut from the bulk crystal, with 4 bilayers and a bare, relaxed back. The lowest 2 are held. Here its cell has 48 Ga, 48 N, S and 2 H in all, on 0.99 nm², which makes 1.01 of the added species per nm².", "definition": "A binding energy is the energy that takes one electron out of that atom's core shell, with the other electrons relaxed and the nuclei held, as in the main line of an X-ray photoelectron spectrum (XPS). It counts from the clean face's vacuum level, with the substrate's own lines held where they are on the clean face, as spectra are aligned in practice. A measured spectrum counts from the sample's Fermi level, and so lies several eV lower, so it's the distances between the lines here, the substrate's included, that compare with one. A shift is this line less the other, so that a positive one is a higher binding energy. Its initial-state part is the change in the depth of the shell's Kohn–Sham level without a hole, and its final-state part is the rest, which is negative where the hole is better screened. Satellites, multiplets and vibrations are left out.", "method": "Plane-wave PAW DFT in VASP 6.6.1, in r²SCAN, HSE06 and PBEsol, all on that one structure, with a cutoff of 450 eV, real-space projectors, Gaussian smearing of 0.05 eV, the Γ point, and the Coulomb kernel cut off across the vacuum. The PAW files are Ga_d, N_GW, S_GW and H. Each energy is the difference of two self-consistent total energies, with and without the hole (ΔSCF). The hole is spherical and has no spin, and the rest of the core is frozen. The runs have no spin. The electron leaves the slab. Our own classical correction turns the thin slab, with a hole in every cell, into a thick solid with one hole. It treats the hole as a charge in a layered dielectric (after Komsa and Pasquarello, Phys. Rev. Lett. 110, 095505, 2013), whose permittivity is the slab's own answer to a field in r²SCAN. With a hole the bands' fillings are held, with few or no empty bands, so VASP's warnings of too few bands and of their order are expected. The energy is minimised until a step gains under 3 meV, or for at most 16 steps (twice, if those still gain over 30), in PBEsol from the ground state's orbitals, and then in each other functional from the last one's. That aims at the state which grows out of the ground state, though where the hole pulls an empty level down, electrons can drift into it. Charges are Bader's, from critic2, and count the hole's own. They're only a rough guide to a shift, since a hole makes its atom's basin swell, and the border between two atoms of one element moves easily. So a species' gain of Bader electrons overstates what the hole draws from the slab, most of all where its atom is bonded to the surface. A bond here is a distance within about 0.4 Å of the sum of two covalent radii.", "scale": "The calculation gives only differences, so each functional is made to match one measured line of each element, which no shift depends on: S 2p3/2 at 170.2 eV in H2S gas (as given by Jolly, 1980); Ga 2p3/2 at 1116.4 eV from the Fermi level in gallium (as given by the X-Ray Data Booklet), with HSE06 made to match r²SCAN on GaMe3 gas instead; N 1s at 405.52 eV in NH3 gas (as given by Jana and Herbert, 2023). ", "known_errors": "Our lab check was on OH, water and small molecules on oxides, half of them on TiO₂. r²SCAN missed 14 measured shifts between two lines of one element in one sample by 0.30 eV on average, or 11% of their mean size (HSE06 by 0.31 eV and PBEsol by 0.29 eV), and by 1.1 at most, and had the right sign in 14 of the 14 of 0.2 eV or more. It missed 4 distances between lines of unlike elements by 0.34 eV on average, or 0.16% (HSE06 by 0.26 eV and PBEsol by 0.53 eV), and by 0.5 at most. That met our own marks. It had no case like this one, with such a species on this sort of substrate, so these values' errors may be larger. The scale of Ga is set in a metallic crystal, and carries over to other materials less well. On such scales r²SCAN's binding energies of gases were off from measurements by -0.1 to +0.1 eV for Sn, -1.2 to -0.3 eV for Ti, -1.1 to -0.3 eV for Cr, +0.3 to +0.4 eV for Fe and +0.2 to +0.9 eV for Co (at most 0.3%), and no other element was tested. A distance between such a line and another element's has that error too, and shifts between like compounds should be surer. On the molecules by which we chose the PAW files, r²SCAN's shifts differed on average from those of all-electron PySCF, whose whole core relaxes, by 0.29 eV for S (6%; 6 molecules; 0.05 eV in the final-state part alone), 0.04 eV for Ga (2%; 4 molecules; 0.29 eV in the final-state part alone) and 0.04 eV for N (1%; 8 molecules; 0.02 eV in the final-state part alone). In tests on a few insulators and semiconductors, a line moved by 0.03 eV on average and 0.16 at most with the holes twice as far apart, at the same coverage (21 holes, in PBEsol); by 0.03 eV on average and 0.10 at most with a thicker slab (9 holes, in PBEsol); by 0.01 eV on average and 0.08 at most with a finer k-mesh (15 holes, in PBEsol); by 0.03 eV on average and 0.13 at most with a cutoff of 600 eV and exact projectors (9 holes, in r²SCAN). Between our thin slabs of one compound, the distance of the substrate's own lines from each other varies by up to about 0.4 eV (0.7 in SrTiO₃). No shift of a surface species from a free molecule was checked against measurements, and such a one also has the error of the face's vacuum level. The lines are for this coverage, and include the field of the species in the other cells. In three PBEsol tests outside metals, a quarter of the coverage moved a line by 0.14 to 0.37 eV, or 14 to 27% of the species' change to the vacuum level. A line also depends on its structure: bonds 0.02 Å shorter moved one molecule's Hf 4f by 0.22 eV.", "substrate": {"about": "Its own lines are of a hole on one atom near the clean slab's middle, which is only 5 Å under its outermost atoms, moved by their initial-state shifts to the mean of that element's atoms there.", "binding_energy_eV": {"Ga 2p3/2": {"r²SCAN": 1121.56, "HSE06": 1121.52, "PBEsol": 1121.49}, "N 1s": {"r²SCAN": 401.79, "HSE06": 401.79, "PBEsol": 402.08}}, "electronic_permittivity_in_the_slab's_middle_in_r²SCAN": 5.8, "change_of_the_vacuum_level_from_the_clean_face's_in_r²SCAN_eV": 0.21}, "lines": [{"line": "S 2p3/2", "atom": "S1", "which_is": "S in SH, bonded to H, and to Ga of the surface", "atoms_like_it_with_itself": 1, "bond_lengths_ang": {"H": [1.35], "surface Ga": [2.23]}, "height_over_the_clean_face's_outermost_heavy_atom_ang": 2.2, "binding_energy_eV": {"r²SCAN": 166.98, "HSE06": 166.94, "PBEsol": 167.05}, "shifts": [{"from": "free H2S's S bonded to 2 H", "eV": {"r²SCAN": -3.22, "HSE06": -3.26, "PBEsol": -3.15}, "initial-state_part_in_r²SCAN_eV": -0.75, "final-state_part_in_r²SCAN_eV": -2.47}], "in_r²SCAN": {"bader_charge_without_and_with_the_hole_e": [-0.41, -0.23], "species'_gain_of_bader_electrons_with_the_hole": 0.34, "correction_for_the_hole's_images_already_included_eV": 3.48}}, {"line": "Ga 2p3/2", "atom": "Ga2", "which_is": "surface Ga bonded to 3 N, and to S of the species", "atoms_like_it_with_itself": 1, "bond_lengths_ang": {"N": [1.95, 1.95, 1.96], "species S": [2.23]}, "height_over_the_clean_face's_outermost_heavy_atom_ang": 0.1, "binding_energy_eV": {"r²SCAN": 1121.97, "HSE06": 1121.95, "PBEsol": 1121.87}, "shifts": [{"from": "the substrate's own line", "eV": {"r²SCAN": 0.41, "HSE06": 0.44, "PBEsol": 0.38}, "initial-state_part_in_r²SCAN_eV": 0.25, "final-state_part_in_r²SCAN_eV": 0.16}], "in_r²SCAN": {"bader_charge_without_and_with_the_hole_e": [1.54, 1.82], "correction_for_the_hole's_images_already_included_eV": 3.18}}, {"line": "N 1s", "atom": "N3", "which_is": "surface N bonded to H and 3 Ga", "atoms_like_it_with_itself": 1, "bond_lengths_ang": {"H": [1.02], "Ga": [1.94, 1.94, 1.96]}, "height_over_the_clean_face's_outermost_heavy_atom_ang": 0.0, "binding_energy_eV": {"r²SCAN": 402.73, "HSE06": 402.73, "PBEsol": 402.91}, "shifts": [{"from": "the substrate's own line", "eV": {"r²SCAN": 0.94, "HSE06": 0.94, "PBEsol": 0.83}, "initial-state_part_in_r²SCAN_eV": 0.23, "final-state_part_in_r²SCAN_eV": 0.71}], "in_r²SCAN": {"bader_charge_without_and_with_the_hole_e": [-1.48, -1.31], "correction_for_the_hole's_images_already_included_eV": 3.1}}], "agreement_of_the_functionals": {"shifts_whose_sign_they_agree_on": 3, "shifts_whose_sign_they_disagree_on": 0, "their_mean_span": "0.09 eV, or 6% of the shifts' mean size"}, "clean_face's_top_atoms'_binding_energies_in_r²SCAN_eV": ["N bonded to 3 Ga, 0.0 Å deep: 400.98", "Ga bonded to 3 N, 0.3 Å deep: 1122.21", "Ga bonded to 4 N, 0.8 Å deep: 1121.22", "N bonded to 4 Ga, 0.9 Å deep: 402.21"], "structure": {"about": "In Å, with z along the outward normal. The atoms with lines are numbered, and the rest of the species and the slab's nearest atoms follow.", "cell_ang": [[10.845, 0.0, 0.0], [-4.937, 9.095, 0.0], [0.0, 0.0, 22.0]], "atoms": ["S1 0.00 0.00 0.00", "Ga2 -0.32 0.58 -2.13", "N3 -1.25 2.30 -2.26", "H -0.60 1.10 0.49", "H -1.41 2.59 -1.29", "Ga -2.99 2.08 -3.09", "Ga -0.12 3.64 -3.09", "N -1.40 -0.70 -3.13", "N 1.35 0.80 -3.13", "N -2.65 1.57 -4.96", "N 0.12 3.07 -4.96", "Ga -5.44 6.68 -3.03", "Ga -2.64 8.20 -3.03", "N -3.87 3.81 -3.12", "N -1.09 5.32 -3.12", "N 1.52 3.83 -2.22", "N -4.04 0.81 -2.22", "Ga 2.38 2.24 -2.47", "Ga -3.17 -0.77 -2.47", "N -3.73 6.88 -2.26", "Ga -1.71 -0.14 -4.98", "Ga 1.05 1.36 -4.98", "Ga -2.89 5.31 -2.52"]}, "run_times": ["the ground state of a slab in VASP, in PBEsol and then r²SCAN and then HSE06, with its answer to a field (99 atoms): 2,098 s on 16 vCPUs (AMD EPYC).", "a core hole of a slab in VASP, in PBEsol and then r²SCAN and then HSE06, 3 runs (99 atoms): 774 to 1,413 s each on 16 vCPUs (AMD EPYC, Intel Xeon)."]}